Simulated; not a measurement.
{"formula": "SnVO(PO4)", "space_group": "P-1", "property": "electronic permittivity and Born charges", "method": {"name": "HSE06 perturbation theory, with the ions held, on the structure from r²SCAN+U (U = 1 eV on V), in its magnetic order", "program": "dft", "known_error": "In our tests of HSE06 on 15 magnetic insulators, beside four in which it gave no value or didn't finish, the electronic permittivity was typically 6% from the measured one, and no crystal's mean error was much over 10%, except in two compounds of Eu, whose values were 20 and 51% too high."}, "notes": ["The indices and the reflectance, at normal incidence, hold well below the gap and above the vibrations, and the polarisability is by Clausius and Mossotti's relation. A single permittivity is a mean over directions, and the single index and the reflectance follow from the mean electronic permittivity. The principal indices are listed lowest first, and the birefringence is their spread.", "Tensors have x along a and y in the plane of a and b, and a Born tensor is that of the atom at its site's listed position, with a row for each direction of the field. An element's sites are numbered in the structure's order.", "The structure's stability wasn't tested in HSE06.", "The values leave out spin–orbit coupling.", "The remaining notes are on the crystal's structure and ground state.", "In our tests on oxides, the gap in r²SCAN with a U missed measured ones by 0.5 eV on average, and was about as often too wide as too narrow.", "r²SCAN+U can choose the wrong magnetic order, or give one to a crystal that really has none."], "caution": "Some of these results are doubtful; see the notes after them.", "structure": {"cell": {"a": 5.267, "b": 6.579, "c": 6.87, "alpha": 112.88, "beta": 107.63, "gamma": 95.56}, "sites": [["Sn", "2i", 0.0995, 0.2778, 0.0305], ["V", "2i", 0.3411, 0.8646, 0.7407], ["P", "2i", 0.325, 0.3074, 0.6037], ["O", "2i", 0.0695, 0.2628, 0.3956], ["O", "2i", 0.2639, 0.1661, 0.726], ["O", "2i", 0.2779, 1.0028, 0.0379], ["O", "2i", 0.4075, 0.5637, 0.7708], ["O", "2i", 0.4352, 0.7572, 0.4696]], "relaxed_in": "r²SCAN+U (U = 1 eV on V)", "starting_structure": "a calculated one from the Materials Project"}, "values": {"electronic_permittivity": 4.19, "refractive_index": 2.05, "principal_refractive_indices": [1.985, 2.059, 2.097], "birefringence": 0.112, "reflectance_below_the_gap": 0.118, "electronic_polarisability_Å3_per_formula_unit": 12.5, "electronic_permittivity_tensor": [[4.24, -0.02, 0], [-0.02, 4.4, 0.02], [0, 0.02, 3.94]], "born_charges_e": [{"site": "Sn", "mean": 3.37, "tensor": [[3.82, 0.13, -0.21], [0.49, 3.57, -0.1], [-0.13, -0.03, 2.73]]}, {"site": "V", "mean": 3.74, "tensor": [[4.24, -0.03, -0.28], [-0.2, 3.08, 0.33], [0.05, 0.33, 3.9]]}, {"site": "P", "mean": 4.26, "tensor": [[3.88, 0.38, 0.45], [0.13, 4.16, 0.04], [-0.26, -0.26, 4.73]]}, {"site": "O1", "mean": -2.26, "tensor": [[-2.54, -0.17, -0.97], [-0.3, -1.36, 0.38], [-0.88, 0.44, -2.87]]}, {"site": "O2", "mean": -2.14, "tensor": [[-1.63, -0.28, 0.72], [-0.17, -2.73, 0.72], [0.86, 0.88, -2.07]]}, {"site": "O3", "mean": -2.73, "tensor": [[-3.16, 0, -0.12], [-0.19, -3.0, -0.32], [-0.48, -0.37, -2.03]]}, {"site": "O4", "mean": -2.14, "tensor": [[-1.98, -0.14, -0.48], [0.03, -2.55, -0.8], [-0.38, -0.87, -1.9]]}, {"site": "O5", "mean": -2.09, "tensor": [[-2.64, 0.12, 0.9], [0.22, -1.17, -0.25], [1.21, -0.12, -2.47]]}]}, "ground_state": {"method": "r²SCAN+U", "program": "dft", "energy_above_hull_meV_per_atom": 0, "magnetic_order": "antiferromagnetic"}, "notes_on_the_results": {"notes": ["Where the gap without exact exchange is narrow or closed, as it is here, HSE06's electronic permittivity can be far off."]}, "run_times": {"this_property": ["HSE06 single point (16 atoms, 45 k-points, spin-polarised): 11 min on 16 vCPUs (AMD EPYC).", "HSE06 DFPT permittivity and Born charges with their ground state (16 atoms, 45 k-points, 288-point k-mesh for the field's response in a reduced basis, 12-point k-mesh for the exact exchange in that response, spin-polarised): 83 min on 32 vCPUs (AMD EPYC).", "Together these used 47 vCPU-hours."]}}